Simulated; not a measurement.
{"formula": "MnIrSb6", "space_group": "C2/m", "property": "orbital make-up of the electronic states", "method": {"name": "r²SCAN+rVV10, with Löwdin's projections of the states", "program": "our DFT code", "known_error": "In our tests on 61 crystals, our DFT code and VASP agreed within 0.05 eV on a centre and 1 point on a share nine times in ten, but another choice of orbitals often changes a share by 10 to 60% of itself, and typically moves a centre by 0.1 eV, or by 0.3 for an early metal's d and 0.7 for a metal's p."}, "notes": ["Our DFT code projects the states on free atoms' orbitals, made orthogonal by Löwdin's method, and our own script averages over energy, so counts and shares are approximate.", "A shell's centre is the mean energy of the middle 80% of its filled states, over all its element's atoms, and its marks are the means around their 10% and 90% points. Its count includes its share of the bonds, so a formally empty shell has one too.", "Energies are from the Fermi level, and states are counted down to −12 eV, or −17 for Sb 5s and Sb 5p. A shell may have gaps between its marks, so its centre is a mean and needn't be a level. Weight in a distant band can pull a mark far out, and the centre too.", "Densities of states are of both spins, and are converged to about 5%, except beside narrow peaks and in dips. Those at the Fermi level are averaged over about 0.1 eV, so beside a steep edge they take in its tail.", "The rest of the states lies in shells that aren't named, such as most elements' outer s, or in no orbital, as between the atoms. Most metals' empty p shells aren't projected on, so their neighbours' counts and shares take in part of that weight.", "These states are calculated without spin–orbit coupling, which would split Ir 5d and Sb 5p.", "The remaining notes are on the crystal's structure and ground state.", "r²SCAN+rVV10 can give a metal moments that are too large, or that the real one lacks, and can choose the wrong order."], "structure": {"cell": {"a": 13.185, "b": 9.346, "c": 9.382, "beta": 134.73}, "sites": [["Mn", "4e", 0.25, 0.25, 0], ["Ir", "4f", 0.25, 0.25, 0.5], ["Sb", "4i", 0.154, 0, 0.8076], ["Sb", "4i", 0.1639, 0, 0.512], ["Sb", "8j", -0.001, 0.3464, 0.6583], ["Sb", "8j", 0.1535, 0.1597, 0.1563]], "relaxed_in": "r²SCAN+rVV10", "starting_structure": "a calculated one from the Alexandria database"}, "values": {"filled_shells": {"Mn 3d": {"electrons_per_atom": 5.7, "centre_eV": -3.12, "lower_mark_eV": -4.5, "upper_mark_eV": -1.3}, "Ir 5d": {"electrons_per_atom": 8.2, "centre_eV": -3.36, "lower_mark_eV": -5.6, "upper_mark_eV": -1.7}, "Sb 5s": {"electrons_per_atom": 1.7, "centre_eV": -9.69, "lower_mark_eV": -11.9, "upper_mark_eV": -5.2}, "Sb 5p": {"electrons_per_atom": 3.3, "centre_eV": -3.43, "lower_mark_eV": -7.4, "upper_mark_eV": -1.3}}, "states_at_the_fermi_level_per_eV_per_atom": 0.33, "mean_states_per_eV_per_atom_in_ranges_from_the_fermi_level": {"−1.5 to 0 eV": 0.38, "−0.3 to 0 eV": 0.34, "0 to 0.3 eV": 0.34, "0 to 1.5 eV": 0.51}, "shares_at_the_fermi_level_percent": {"Sb 5p": 45, "Mn 3d": 32, "Sb 5s": 10, "Ir 5d": 8, "the rest": 6}, "states_at_the_fermi_level_per_eV_per_atom_of_its_element": {"Mn 3d": 0.82, "Ir 5d": 0.21, "Sb 5s": 0.042, "Sb 5p": 0.2}}, "ground_state": {"method": "r²SCAN+rVV10", "program": "our DFT code", "energy_above_hull_meV_per_atom": 50, "magnetic_order": "antiferromagnetic"}, "notes_on_the_results": {"notes": ["Within 1.5 eV of the Fermi level the density of states, per eV and atom and averaged over about 0.1 eV, is highest (0.97) at −1.45 eV. Within 1.5 eV of the Fermi level it is lowest (0.030) at −0.65 eV."]}, "run_times": {"this_property": ["Our DFT code, r²SCAN+rVV10 single point with density of states (16 atoms, 6×6×6 k-mesh, 10×10×10 k-mesh for the density of states, spin-polarised): 5.4 min on 16 vCPUs (AMD EPYC)."]}}